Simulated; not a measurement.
{"material": "amorphous ZrO₂ on Si", "family": "amorphous oxides melted in DFT on cubic channels", "design": {"channel": "Si", "host": "Zr", "guest": null, "share": 0.5, "nitrogen": 0}, "what": "one periodic stack of amorphous ZrO₂ and Si(001), with two interfaces", "formula": "Zr37O90Si88", "method": "A stack is periodic, with two abrupt interfaces on Si(001), and has no native oxide, interlayer, hydrogen or fixed charge. The insulator has just enough extra anions to take the electrons of the faces' cut bonds. The insulator was first melted and quenched between the faces by the learned potential PET-MAD. It was melted again by Langevin dynamics in r²SCAN (420 eV, Γ point, steps of 3 fs, every mass set to 25 u), for 3.6 ps at 4500 K, and cooled over 8.1 ps. The channel was held as the potential had left it, and its outer three planes were freed below 1100 K. Then r²SCAN relaxed it for up to about eight steps at one k-point, with the channel's inner planes held, and lined up the two sides by the potentials at their atoms. The insulator's edges are medians over 6 cells of the glass alone, which PET-MAD quenched and r²SCAN relaxed. They are from PBE0 with 1/ε∞ of exact exchange, in one snapshot of PET-MAD's zero-point and 300 K vibrations. The channel's edges are HSE06's at r²SCAN's lattice, with the valence edge raised as spin–orbit coupling raises r²SCAN's. The code is our DFT code, but for the channel's lattice and spin–orbit shift and the glass's ε∞, which are VASP's.", "check_against_measurements": {"summary": "This method failed its check, on eight pairs whose measured values were already known, all by internal photoemission in one group. The insulator's conduction edge over the channel's valence edge was 0.46 eV off about its mean miss (root mean square), where 0.35 was asked. The same stacks gave about 0.6 without the DFT melt, and one value for every pair would give 0.22. The edge lay 0.4 eV too low on silicon, on average, with ZrO₂'s 0.9 eV too low, and 0.4 eV too high on Ge and GaAs. Barriers for holes weren't scored. The channel's gap, which the barrier for electrons subtracts, is unchecked, as are the density, the permittivity and the bonds.", "properties": {}}, "caveats": ["The channel's faces keep much of the shape that the potential gave them. In trials, about three quarters of silicon's bonds to the insulator outlasted the DFT melt, and a third of Ge's and GaAs's. A silica-rich glass may melt only in part, as half or more of a silica layer's bonds outlasted it too.", "A stack has a gap if r²SCAN gives it over 0.3 eV at its one k-point. The others are averaged in, and the mean is unsound if they are the majority.", "By our own rule, a cell is partly crystallised if its cations' strongest Bragg peak is over half a perfect crystal's. Glassy ones have 0.15 to 0.4 of it, and some lie between.", "The hybrid's gaps of these glasses can miss those of real films by about 2 eV either way. Silica's is 9.9 eV against a measured 8.9 (Afanas'ev and Stesmans, 2000)."], "against_photoemission": "In this design's mean, the insulator's conduction edge over the channel's valence edge is 0.56 eV below the median of 3 series of measurements (whose values span 1.0 eV), and the barrier for holes is 0.21 eV above the median of 3 series of measurements (whose values span 0.6 eV). Without the DFT melt, the insulator's conduction edge over the channel's valence edge is 0.84 eV below the median of 3 series of measurements (whose values span 1.0 eV), and the barrier for holes is 0.49 eV above the median of 3 series of measurements (whose values span 0.6 eV).", "this_stack": {"electron_barrier_ev": 1.158, "hole_barrier_ev": 3.173, "r2scan_gap_at_one_k_point_ev": 0.64}, "mean_of_all_stacks": {"electron_barrier_ev": 1.119, "hole_barrier_ev": 3.212, "percent_with_a_gap": 100.0}, "partly_crystallised": false, "strongest_bragg_peak_of_the_cations": 0.286, "mean_atom_of_the_channel_faces": {"bonds_to_insulator_anions": 2.125, "bonds_to_insulator_cations": 0.0, "bonds_along_the_face": 0.0, "share_with_under_four_bonds": 0.0}, "largest_force_left_ev_angstrom": 0.207, "without_the_dft_melt": {"electron_barrier_ev": null, "hole_barrier_ev": null, "why_null": "On silicon, melts by this potential put the conduction edges of Al₂O₃, AlN and ZrO₂ 0.9 to 1.7 eV below those from internal photoemission, so such melts' barriers are left null where the cations are mostly Al or mostly Zr."}, "share_of_face_bonds_that_outlasted_the_dft_melt": 0.59, "share_of_insulator_bonds_that_outlasted_it": 0.15, "oxygen_oxygen_bonds": 0, "structure_from_learned_potential": {"lattice_angstrom": [[10.88, 0.0, 0.0], [0.0, 10.88, 0.0], [0.0, 0.0, 29.456]], "sites_fractional": [["Si", 0.9845, 0.9673, 0.4724], ["Si", 0.2728, 0.2809, 0.4651], ["Si", 0.0306, 0.5158, 0.4623], ["Si", 0.2301, 0.7392, 0.4613], ["Si", 0.5177, 0.0282, 0.4645], ["Si", 0.722, 0.2362, 0.4603], ["Si", 0.4901, 0.4777, 0.457], ["Si", 0.7725, 0.7607, 0.4626], ["Si", 0.133, 0.3777, 0.415], ["Si", 0.3709, 0.1277, 0.4186], ["Si", 0.1214, 0.8785, 0.4173], ["Si", 0.3764, 0.6278, 0.4172], ["Si", 0.6238, 0.3702, 0.4102], ["Si", 0.882, 0.1242, 0.4236], ["Si", 0.6229, 0.8743, 0.4202], ["Si", 0.8789, 0.6188, 0.4172], ["Si", 0.9998, 0.2489, 0.3725], ["Si", 0.2495, 0.0012, 0.3713], ["Si", 0.9997, 0.7492, 0.3701], ["Si", 0.2533, 0.5043, 0.3689], ["Si", 0.4941, 0.2456, 0.3681], ["Si", 0.7535, 0.001, 0.3731], ["Si", 0.5009, 0.7531, 0.3712], ["Si", 0.7527, 0.4999, 0.3692], ["Si", 0.125, 0.125, 0.3232], ["Si", 0.375, 0.375, 0.3232], ["Si", 0.125, 0.625, 0.3232], ["Si", 0.375, 0.875, 0.3232], ["Si", 0.625, 0.125, 0.3232], ["Si", 0.875, 0.375, 0.3232], ["Si", 0.625, 0.625, 0.3232], ["Si", 0.875, 0.875, 0.3232], ["Si", 0.0, 0.0, 0.277], ["Si", 0.25, 0.25, 0.277], ["Si", 0.0, 0.5, 0.277], ["Si", 0.25, 0.75, 0.277], ["Si", 0.5, 0.0, 0.277], ["Si", 0.75, 0.25, 0.277], ["Si", 0.5, 0.5, 0.277], ["Si", 0.75, 0.75, 0.277], ["Si", 0.125, 0.375, 0.2308], ["Si", 0.375, 0.125, 0.2308], ["Si", 0.125, 0.875, 0.2308], ["Si", 0.375, 0.625, 0.2308], ["Si", 0.625, 0.375, 0.2308], ["Si", 0.875, 0.125, 0.2308], ["Si", 0.625, 0.875, 0.2308], ["Si", 0.875, 0.625, 0.2308], ["Si", 0.0, 0.25, 0.1847], ["Si", 0.25, 0.0, 0.1847], ["Si", 0.0, 0.75, 0.1847], ["Si", 0.25, 0.5, 0.1847], ["Si", 0.5, 0.25, 0.1847], ["Si", 0.75, 0.0, 0.1847], ["Si", 0.5, 0.75, 0.1847], ["Si", 0.75, 0.5, 0.1847], ["Si", 0.125, 0.125, 0.1385], ["Si", 0.375, 0.375, 0.1385], ["Si", 0.125, 0.625, 0.1385], ["Si", 0.375, 0.875, 0.1385], ["Si", 0.625, 0.125, 0.1385], ["Si", 0.875, 0.375, 0.1385], ["Si", 0.625, 0.625, 0.1385], ["Si", 0.875, 0.875, 0.1385], ["Si", 0.0027, 0.0002, 0.0911], ["Si", 0.2502, 0.2517, 0.0902], ["Si", 0.0026, 0.5001, 0.0917], ["Si", 0.2445, 0.7585, 0.0915], ["Si", 0.5043, 0.9951, 0.0923], ["Si", 0.7443, 0.2579, 0.0935], ["Si", 0.4966, 0.5035, 0.0921], ["Si", 0.7509, 0.7512, 0.0907], ["Si", 0.13, 0.3823, 0.0426], ["Si", 0.3824, 0.1231, 0.0473], ["Si", 0.1271, 0.8847, 0.04], ["Si", 0.372, 0.632, 0.0478], ["Si", 0.626, 0.3881, 0.0451], ["Si", 0.8782, 0.1369, 0.0511], ["Si", 0.6302, 0.8755, 0.0422], ["Si", 0.8798, 0.6285, 0.0456], ["Si", 0.9793, 0.2745, 0.0015], ["Si", 0.2881, 0.9857, 0.9958], ["Si", 0.0141, 0.7374, 0.9968], ["Si", 0.2313, 0.5373, 0.9978], ["Si", 0.5234, 0.2359, 0.0041], ["Si", 0.7394, 0.0366, 0.0043], ["Si", 0.4832, 0.7615, 0.9987], ["Si", 0.7732, 0.4905, 0.9981], ["O", 0.127, 0.6299, 0.4806], ["O", 0.3078, 0.5271, 0.5512], ["O", 0.9294, 0.1356, 0.7338], ["O", 0.8839, 0.3069, 0.9033], ["O", 0.5865, 0.2485, 0.7761], ["O", 0.2138, 0.2144, 0.8833], ["Zr", 0.565, 0.9357, 0.8462], ["Zr", 0.4045, 0.126, 0.6457], ["O", 0.5359, 0.4173, 0.6006], ["O", 0.6241, 0.1301, 0.4768], ["O", 0.803, 0.5973, 0.8626], ["O", 0.2511, 0.5443, 0.8565], ["Zr", 0.6521, 0.6579, 0.9001], ["Zr", 0.8535, 0.4144, 0.8476], ["O", 0.6668, 0.7646, 0.804], ["O", 0.7597, 0.3191, 0.5039], ["O", 0.9326, 0.1685, 0.5493], ["Zr", 0.9586, 0.2228, 0.6729], ["O", 0.655, 0.4845, 0.6856], ["O", 0.9978, 0.8662, 0.6408], ["O", 0.4627, 0.6356, 0.6405], ["O", 0.3873, 0.0087, 0.8614], ["O", 0.1067, 0.9437, 0.7256], ["O", 0.4145, 0.3132, 0.8628], ["O", 0.1173, 0.6314, 0.9854], ["O", 0.476, 0.903, 0.7783], ["O", 0.5088, 0.9569, 0.6158], ["O", 0.5477, 0.7196, 0.7266], ["O", 0.2814, 0.0382, 0.9435], ["O", 0.5857, 0.1714, 0.6301], ["Zr", 0.1749, 0.937, 0.6566], ["Zr", 0.2959, 0.3383, 0.7308], ["Zr", 0.2437, 0.3697, 0.8369], ["Zr", 0.7852, 0.4548, 0.7374], ["O", 0.8458, 0.0858, 0.8765], ["Zr", 0.9538, 0.023, 0.5879], ["O", 0.3171, 0.703, 0.7768], ["O", 0.3127, 0.2624, 0.6122], ["Zr", 0.0421, 0.2582, 0.7742], ["O", 0.8114, 0.4038, 0.6057], ["O", 0.7551, 0.2788, 0.7001], ["Zr", 0.6582, 0.3414, 0.6387], ["O", 0.1909, 0.9121, 0.8098], ["Zr", 0.8489, 0.6976, 0.8005], ["O", 0.5255, 0.553, 0.8637], ["O", 0.4187, 0.2541, 0.6953], ["Zr", 0.384, 0.8989, 0.5638], ["O", 0.6999, 0.8409, 0.8917], ["Zr", 0.0265, 0.184, 0.889], ["O", 0.6512, 0.0409, 0.7072], ["O", 0.8317, 0.1191, 0.633], ["Zr", 0.2901, 0.6413, 0.6549], ["Zr", 0.9861, 0.5184, 0.6371], ["O", 0.4647, 0.7466, 0.5565], ["Zr", 0.8937, 0.3388, 0.5485], ["O", 0.0407, 0.3404, 0.8424], ["Zr", 0.5019, 0.6637, 0.7943], ["O", 0.8684, 0.3745, 0.9885], ["O", 0.5563, 0.531, 0.5016], ["Zr", 0.8834, 0.9063, 0.9032], ["O", 0.7998, 0.016, 0.9546], ["O", 0.3894, 0.3737, 0.4724], ["O", 0.0225, 0.9561, 0.5262], ["O", 0.0052, 0.45, 0.5114], ["Zr", 0.3557, 0.6292, 0.8994], ["O", 0.686, 0.3311, 0.8651], ["O", 0.2781, 0.5158, 0.7048], ["Zr", 0.1698, 0.66, 0.5557], ["Zr", 0.6793, 0.0029, 0.6375], ["O", 0.4754, 0.7669, 0.8563], ["Zr", 0.6537, 0.8769, 0.743], ["O", 0.3073, 0.5167, 0.9513], ["O", 0.6632, 0.6489, 0.5961], ["O", 0.6832, 0.0107, 0.7976], ["O", 0.7225, 0.5539, 0.9518], ["O", 0.3261, 0.0106, 0.6961], ["Zr", 0.7292, 0.1585, 0.7552], ["O", 0.0677, 0.0943, 0.6383], ["O", 0.7599, 0.707, 0.5137], ["Zr", 0.2245, 0.9308, 0.8797], ["O", 0.0237, 0.7348, 0.7656], ["Zr", 0.3925, 0.1656, 0.9028], ["O", 0.7175, 0.8368, 0.6739], ["O", 0.3871, 0.4342, 0.786], ["O", 0.122, 0.2689, 0.7085], ["O", 0.0261, 0.1098, 0.8158], ["O", 0.5808, 0.0981, 0.8887], ["Zr", 0.5047, 0.5707, 0.5643], ["Zr", 0.6388, 0.6592, 0.6671], ["O", 0.2157, 0.2652, 0.5158], ["O", 0.1407, 0.4453, 0.7749], ["O", 0.7928, 0.9139, 0.5865], ["O", 0.0397, 0.3489, 0.6041], ["O", 0.2328, 0.2353, 0.7859], ["Zr", 0.3019, 0.8915, 0.7529], ["O", 0.7965, 0.6515, 0.7296], ["Zr", 0.5467, 0.3776, 0.8194], ["O", 0.8493, 0.6517, 0.6452], ["O", 0.2548, 0.7802, 0.6977], ["O", 0.4517, 0.9907, 0.5116], ["O", 0.511, 0.6995, 0.9487], ["O", 0.6394, 0.514, 0.784], ["Zr", 0.9284, 0.7683, 0.6959], ["O", 0.9272, 0.8409, 0.8385], ["O", 0.8695, 0.8734, 0.4678], ["O", 0.6457, 0.152, 0.9855], ["Zr", 0.7322, 0.187, 0.9111], ["O", 0.4576, 0.2621, 0.9559], ["O", 0.838, 0.3077, 0.7866], ["Zr", 0.8175, 0.7305, 0.577], ["O", 0.1701, 0.5367, 0.6151], ["O", 0.0631, 0.6331, 0.6877], ["Zr", 0.2159, 0.3615, 0.5747], ["O", 0.0343, 0.2015, 0.9587], ["O", 0.9466, 0.7899, 0.9515], ["Zr", 0.1636, 0.6113, 0.7516], ["O", 0.2327, 0.7779, 0.6049], ["O", 0.3854, 0.8724, 0.9899], ["O", 0.2474, 0.7737, 0.9066], ["O", 0.28, 0.0139, 0.6068], ["O", 0.9044, 0.5227, 0.7901], ["O", 0.0576, 0.9915, 0.8987], ["O", 0.9881, 0.6455, 0.5728], ["Zr", 0.0106, 0.947, 0.7837], ["O", 0.9361, 0.4176, 0.6921], ["O", 0.2542, 0.7937, 0.513], ["O", 0.8503, 0.8789, 0.7497]]}, "structure_after_r2scan_melt": {"lattice_angstrom": [[10.88, 0.0, 0.0], [0.0, 10.88, 0.0], [0.0, 0.0, 29.456]], "sites_fractional": [["Si", 0.9711, 0.9611, 0.4668], ["Si", 0.2804, 0.2505, 0.4657], ["Si", 0.0032, 0.5082, 0.4564], ["Si", 0.206, 0.7136, 0.4668], ["Si", 0.497, 0.0035, 0.4621], ["Si", 0.7073, 0.2164, 0.4621], ["Si", 0.4818, 0.4571, 0.4653], ["Si", 0.7743, 0.7403, 0.4692], ["Si", 0.1309, 0.3597, 0.4195], ["Si", 0.3736, 0.1204, 0.4119], ["Si", 0.1181, 0.8652, 0.418], ["Si", 0.3652, 0.6082, 0.4238], ["Si", 0.6145, 0.3618, 0.4131], ["Si", 0.8801, 0.1255, 0.4233], ["Si", 0.6025, 0.8376, 0.4309], ["Si", 0.8704, 0.6204, 0.4111], ["Si", 0.0006, 0.249, 0.3725], ["Si", 0.2432, 0.9945, 0.3703], ["Si", 0.9966, 0.7473, 0.3676], ["Si", 0.2449, 0.4934, 0.3719], ["Si", 0.4938, 0.2428, 0.3666], ["Si", 0.7673, 0.0147, 0.3682], ["Si", 0.4872, 0.734, 0.3741], ["Si", 0.7448, 0.4932, 0.3691], ["Si", 0.125, 0.125, 0.3232], ["Si", 0.375, 0.375, 0.3232], ["Si", 0.125, 0.625, 0.3232], ["Si", 0.375, 0.875, 0.3232], ["Si", 0.625, 0.125, 0.3232], ["Si", 0.875, 0.375, 0.3232], ["Si", 0.625, 0.625, 0.3232], ["Si", 0.875, 0.875, 0.3232], ["Si", 0.0, 0.0, 0.277], ["Si", 0.25, 0.25, 0.277], ["Si", 0.0, 0.5, 0.277], ["Si", 0.25, 0.75, 0.277], ["Si", 0.5, 0.0, 0.277], ["Si", 0.75, 0.25, 0.277], ["Si", 0.5, 0.5, 0.277], ["Si", 0.75, 0.75, 0.277], ["Si", 0.125, 0.375, 0.2308], ["Si", 0.375, 0.125, 0.2308], ["Si", 0.125, 0.875, 0.2308], ["Si", 0.375, 0.625, 0.2308], ["Si", 0.625, 0.375, 0.2308], ["Si", 0.875, 0.125, 0.2308], ["Si", 0.625, 0.875, 0.2308], ["Si", 0.875, 0.625, 0.2308], ["Si", 0.0, 0.25, 0.1847], ["Si", 0.25, 0.0, 0.1847], ["Si", 0.0, 0.75, 0.1847], ["Si", 0.25, 0.5, 0.1847], ["Si", 0.5, 0.25, 0.1847], ["Si", 0.75, 0.0, 0.1847], ["Si", 0.5, 0.75, 0.1847], ["Si", 0.75, 0.5, 0.1847], ["Si", 0.125, 0.125, 0.1385], ["Si", 0.375, 0.375, 0.1385], ["Si", 0.125, 0.625, 0.1385], ["Si", 0.375, 0.875, 0.1385], ["Si", 0.625, 0.125, 0.1385], ["Si", 0.875, 0.375, 0.1385], ["Si", 0.625, 0.625, 0.1385], ["Si", 0.875, 0.875, 0.1385], ["Si", 0.9974, 0.9985, 0.0906], ["Si", 0.2502, 0.249, 0.0894], ["Si", 0.0026, 0.4993, 0.0918], ["Si", 0.2325, 0.7642, 0.092], ["Si", 0.4922, 0.0071, 0.0917], ["Si", 0.7419, 0.2602, 0.0957], ["Si", 0.494, 0.5052, 0.0928], ["Si", 0.7475, 0.7522, 0.0908], ["Si", 0.1206, 0.368, 0.0405], ["Si", 0.3706, 0.1246, 0.0397], ["Si", 0.1213, 0.8839, 0.0358], ["Si", 0.353, 0.6282, 0.0513], ["Si", 0.6257, 0.3843, 0.0457], ["Si", 0.8562, 0.1255, 0.0527], ["Si", 0.6065, 0.87, 0.0457], ["Si", 0.8759, 0.6262, 0.0466], ["Si", 0.9591, 0.2546, 0.0027], ["Si", 0.2751, 0.9884, 0.9829], ["Si", 0.0026, 0.7247, 0.9951], ["Si", 0.2185, 0.5332, 0.9999], ["Si", 0.5247, 0.2459, 0.9991], ["Si", 0.7122, 0.0266, 0.0078], ["Si", 0.4591, 0.7579, 0.0029], ["Si", 0.7772, 0.4808, 0.0004], ["O", 0.8983, 0.4589, 0.4924], ["O", 0.7235, 0.2727, 0.5148], ["O", 0.2291, 0.5259, 0.7139], ["O", 0.551, 0.852, 0.8333], ["O", 0.0216, 0.2903, 0.7436], ["O", 0.9429, 0.0415, 0.7724], ["Zr", 0.4858, 0.8306, 0.9046], ["Zr", 0.2431, 0.9719, 0.526], ["O", 0.8721, 0.526, 0.582], ["O", 0.6084, 0.1034, 0.481], ["O", 0.8597, 0.5342, 0.8441], ["O", 0.3501, 0.4351, 0.8808], ["Zr", 0.482, 0.5098, 0.9174], ["Zr", 0.5779, 0.1859, 0.8964], ["O", 0.3637, 0.0011, 0.7713], ["O", 0.6986, 0.9218, 0.4026], ["O", 0.0115, 0.3, 0.5598], ["Zr", 0.9986, 0.2224, 0.6795], ["O", 0.4109, 0.3927, 0.5999], ["O", 0.6677, 0.5324, 0.7874], ["O", 0.4953, 0.5839, 0.7169], ["O", 0.807, 0.1567, 0.5987], ["O", 0.58, 0.0004, 0.9028], ["O", 0.6824, 0.1239, 0.839], ["O", 0.1084, 0.6237, 0.98], ["O", 0.4192, 0.3307, 0.6868], ["O", 0.3492, 0.0376, 0.6642], ["O", 0.1407, 0.3452, 0.6508], ["O", 0.5549, 0.3412, 0.8554], ["O", 0.8277, 0.038, 0.5247], ["Zr", 0.1695, 0.9746, 0.6569], ["Zr", 0.1195, 0.4403, 0.7593], ["Zr", 0.0765, 0.1435, 0.797], ["Zr", 0.5287, 0.6469, 0.813], ["O", 0.9829, 0.1702, 0.954], ["Zr", 0.6831, 0.0927, 0.5567], ["O", 0.7671, 0.2988, 0.8957], ["O", 0.1882, 0.5474, 0.5937], ["Zr", 0.2993, 0.4469, 0.6481], ["O", 0.5572, 0.1424, 0.6144], ["O", 0.4183, 0.9687, 0.5076], ["Zr", 0.7915, 0.5067, 0.6488], ["O", 0.9879, 0.5639, 0.756], ["Zr", 0.8222, 0.646, 0.7813], ["O", 0.3442, 0.0836, 0.9457], ["O", 0.6549, 0.398, 0.6832], ["Zr", 0.62, 0.7119, 0.6907], ["O", 0.7406, 0.5473, 0.9514], ["Zr", 0.9605, 0.9621, 0.9381], ["O", 0.9939, 0.8902, 0.6763], ["O", 0.6271, 0.925, 0.5849], ["Zr", 0.5306, 0.9837, 0.6534], ["Zr", 0.2772, 0.7181, 0.5944], ["O", 0.2018, 0.7813, 0.6644], ["Zr", 0.9615, 0.13, 0.5634], ["O", 0.2935, 0.5192, 0.9512], ["Zr", 0.5298, 0.9168, 0.7624], ["O", 0.8711, 0.3658, 0.9836], ["O", 0.5741, 0.4966, 0.506], ["Zr", 0.7188, 0.9339, 0.853], ["O", 0.8073, 0.9715, 0.9708], ["O", 0.382, 0.3521, 0.4835], ["O", 0.1026, 0.6061, 0.4802], ["O", 0.7354, 0.6802, 0.52], ["Zr", 0.1866, 0.5277, 0.8854], ["O", 0.4296, 0.6654, 0.8743], ["O", 0.1575, 0.69, 0.855], ["Zr", 0.615, 0.7486, 0.5713], ["Zr", 0.3549, 0.1418, 0.7277], ["O", 0.9121, 0.2435, 0.8245], ["Zr", 0.2327, 0.8175, 0.8151], ["O", 0.1547, 0.9834, 0.82], ["O", 0.985, 0.5891, 0.657], ["O", 0.6796, 0.7959, 0.9055], ["O", 0.5148, 0.3203, 0.9487], ["O", 0.367, 0.6277, 0.646], ["Zr", 0.7865, 0.1558, 0.7805], ["O", 0.051, 0.0964, 0.6243], ["O", 0.2313, 0.7782, 0.5171], ["Zr", 0.7899, 0.653, 0.8975], ["O", 0.6329, 0.5582, 0.8736], ["Zr", 0.2563, 0.0618, 0.8857], ["O", 0.7122, 0.9798, 0.7738], ["O", 0.8433, 0.1345, 0.7041], ["O", 0.1096, 0.1767, 0.8665], ["O", 0.9041, 0.7885, 0.747], ["O", 0.1517, 0.9718, 0.941], ["Zr", 0.7468, 0.4578, 0.5319], ["Zr", 0.5558, 0.4088, 0.7412], ["O", 0.9068, 0.3593, 0.6507], ["O", 0.1747, 0.75, 0.7513], ["O", 0.6924, 0.8925, 0.6824], ["O", 0.673, 0.6529, 0.6245], ["O", 0.3928, 0.752, 0.7817], ["Zr", 0.0346, 0.7106, 0.7036], ["O", 0.7086, 0.3184, 0.773], ["Zr", 0.5519, 0.3191, 0.6316], ["O", 0.5366, 0.0707, 0.7155], ["O", 0.469, 0.2586, 0.7686], ["O", 0.2427, 0.155, 0.5071], ["O", 0.5034, 0.6791, 0.9571], ["O", 0.3299, 0.895, 0.872], ["Zr", 0.7273, 0.3974, 0.8386], ["O", 0.6398, 0.7497, 0.7613], ["O", 0.8802, 0.8454, 0.4776], ["O", 0.627, 0.1368, 0.9807], ["Zr", 0.3675, 0.3283, 0.8217], ["O", 0.1836, 0.4384, 0.8224], ["O", 0.4632, 0.8309, 0.7002], ["Zr", 0.8508, 0.9475, 0.7148], ["O", 0.8009, 0.7643, 0.835], ["O", 0.1528, 0.0992, 0.7094], ["Zr", 0.0316, 0.4457, 0.6012], ["O", 0.3957, 0.1736, 0.864], ["O", 0.9392, 0.7642, 0.9446], ["Zr", 0.3313, 0.6941, 0.7138], ["O", 0.0531, 0.9984, 0.5135], ["O", 0.3759, 0.8652, 0.9732], ["O", 0.045, 0.4228, 0.9054], ["O", 0.441, 0.7247, 0.5655], ["O", 0.4302, 0.4898, 0.7947], ["O", 0.8894, 0.9921, 0.8803], ["O", 0.2377, 0.2411, 0.7767], ["Zr", 0.9572, 0.2689, 0.8941], ["O", 0.6761, 0.4126, 0.5955], ["O", 0.2353, 0.9171, 0.5908], ["O", 0.7706, 0.609, 0.7078]]}, "structure_after_r2scan": {"lattice_angstrom": [[10.88, 0.0, 0.0], [0.0, 10.88, 0.0], [0.0, 0.0, 29.456]], "sites_fractional": [["Si", 0.9487, 0.9768, 0.476], ["Si", 0.2779, 0.2494, 0.4657], ["Si", 0.0016, 0.5086, 0.457], ["Si", 0.202, 0.7125, 0.4663], ["Si", 0.5062, 0.0089, 0.4615], ["Si", 0.7128, 0.2222, 0.4605], ["Si", 0.4813, 0.4584, 0.4664], ["Si", 0.769, 0.7395, 0.4713], ["Si", 0.1286, 0.3637, 0.4206], ["Si", 0.3763, 0.1202, 0.4125], ["Si", 0.1086, 0.8734, 0.4215], ["Si", 0.3634, 0.6105, 0.4248], ["Si", 0.6135, 0.3663, 0.4137], ["Si", 0.879, 0.1284, 0.4209], ["Si", 0.6026, 0.8356, 0.4305], ["Si", 0.8702, 0.6246, 0.4127], ["Si", 0.002, 0.2492, 0.3718], ["Si", 0.2421, 0.9908, 0.3713], ["Si", 0.9977, 0.7518, 0.3693], ["Si", 0.2467, 0.4934, 0.3723], ["Si", 0.496, 0.245, 0.3663], ["Si", 0.7667, 0.0125, 0.368], ["Si", 0.4861, 0.7346, 0.3741], ["Si", 0.7447, 0.4949, 0.3695], ["Si", 0.125, 0.125, 0.3232], ["Si", 0.375, 0.375, 0.3232], ["Si", 0.125, 0.625, 0.3232], ["Si", 0.375, 0.875, 0.3232], ["Si", 0.625, 0.125, 0.3232], ["Si", 0.875, 0.375, 0.3232], ["Si", 0.625, 0.625, 0.3232], ["Si", 0.875, 0.875, 0.3232], ["Si", 0.0, 0.0, 0.277], ["Si", 0.25, 0.25, 0.277], ["Si", 0.0, 0.5, 0.277], ["Si", 0.25, 0.75, 0.277], ["Si", 0.5, 0.0, 0.277], ["Si", 0.75, 0.25, 0.277], ["Si", 0.5, 0.5, 0.277], ["Si", 0.75, 0.75, 0.277], ["Si", 0.125, 0.375, 0.2308], ["Si", 0.375, 0.125, 0.2308], ["Si", 0.125, 0.875, 0.2308], ["Si", 0.375, 0.625, 0.2308], ["Si", 0.625, 0.375, 0.2308], ["Si", 0.875, 0.125, 0.2308], ["Si", 0.625, 0.875, 0.2308], ["Si", 0.875, 0.625, 0.2308], ["Si", 0.0, 0.25, 0.1847], ["Si", 0.25, 0.0, 0.1847], ["Si", 0.0, 0.75, 0.1847], ["Si", 0.25, 0.5, 0.1847], ["Si", 0.5, 0.25, 0.1847], ["Si", 0.75, 0.0, 0.1847], ["Si", 0.5, 0.75, 0.1847], ["Si", 0.75, 0.5, 0.1847], ["Si", 0.125, 0.125, 0.1385], ["Si", 0.375, 0.375, 0.1385], ["Si", 0.125, 0.625, 0.1385], ["Si", 0.375, 0.875, 0.1385], ["Si", 0.625, 0.125, 0.1385], ["Si", 0.875, 0.375, 0.1385], ["Si", 0.625, 0.625, 0.1385], ["Si", 0.875, 0.875, 0.1385], ["Si", 0.0021, 0.9979, 0.0905], ["Si", 0.2505, 0.2497, 0.0891], ["Si", 0.0052, 0.4975, 0.0909], ["Si", 0.2395, 0.7602, 0.092], ["Si", 0.4967, 0.0011, 0.0906], ["Si", 0.7455, 0.2585, 0.0949], ["Si", 0.4982, 0.5039, 0.0919], ["Si", 0.7482, 0.7526, 0.0905], ["Si", 0.1298, 0.3739, 0.0395], ["Si", 0.3767, 0.1274, 0.0408], ["Si", 0.1324, 0.8883, 0.0378], ["Si", 0.3639, 0.6305, 0.0493], ["Si", 0.6347, 0.3901, 0.0459], ["Si", 0.8668, 0.1302, 0.0515], ["Si", 0.6184, 0.875, 0.0425], ["Si", 0.8817, 0.6294, 0.0465], ["Si", 0.9722, 0.2599, 0.0014], ["Si", 0.2965, 0.9986, 0.9789], ["Si", 0.0166, 0.7331, 0.9973], ["Si", 0.2321, 0.5369, 0.9968], ["Si", 0.5278, 0.2487, 0.0029], ["Si", 0.7226, 0.0353, 0.0042], ["Si", 0.4697, 0.7593, 0.0004], ["Si", 0.7874, 0.4871, 0.9991], ["O", 0.8987, 0.4547, 0.4917], ["O", 0.729, 0.2766, 0.5133], ["O", 0.2438, 0.5322, 0.7124], ["O", 0.5631, 0.8362, 0.8343], ["O", 0.035, 0.2982, 0.7401], ["O", 0.9455, 0.0568, 0.7708], ["Zr", 0.4899, 0.8148, 0.9013], ["Zr", 0.251, 0.9685, 0.5233], ["O", 0.8876, 0.5305, 0.5808], ["O", 0.6211, 0.1026, 0.4791], ["O", 0.8653, 0.5475, 0.8415], ["O", 0.35, 0.4155, 0.8807], ["Zr", 0.4895, 0.4947, 0.9137], ["Zr", 0.548, 0.1705, 0.903], ["O", 0.3727, 0.9963, 0.7697], ["O", 0.7063, 0.9099, 0.4011], ["O", 0.0438, 0.3155, 0.5559], ["Zr", 0.0196, 0.2242, 0.6754], ["O", 0.4329, 0.3928, 0.6012], ["O", 0.6816, 0.5337, 0.784], ["O", 0.5064, 0.588, 0.7202], ["O", 0.8433, 0.1546, 0.5938], ["O", 0.5747, 0.9872, 0.9023], ["O", 0.7018, 0.1315, 0.8549], ["O", 0.1209, 0.6318, 0.9823], ["O", 0.4358, 0.3324, 0.688], ["O", 0.3668, 0.0383, 0.6618], ["O", 0.163, 0.3539, 0.6473], ["O", 0.5673, 0.3474, 0.8711], ["O", 0.8577, 0.0611, 0.5158], ["Zr", 0.187, 0.9777, 0.6544], ["Zr", 0.1264, 0.4517, 0.7558], ["Zr", 0.0901, 0.1543, 0.7931], ["Zr", 0.538, 0.6455, 0.8076], ["O", 0.0003, 0.1853, 0.9521], ["Zr", 0.7082, 0.1053, 0.5556], ["O", 0.819, 0.3383, 0.8938], ["O", 0.2101, 0.5565, 0.5939], ["Zr", 0.3192, 0.4522, 0.6474], ["O", 0.5855, 0.1446, 0.6119], ["O", 0.4275, 0.978, 0.5071], ["Zr", 0.8113, 0.5111, 0.6475], ["O", 0.9987, 0.5784, 0.7544], ["Zr", 0.831, 0.6577, 0.7792], ["O", 0.3723, 0.0884, 0.9394], ["O", 0.6745, 0.4023, 0.6838], ["Zr", 0.6263, 0.7123, 0.6856], ["O", 0.7534, 0.5528, 0.9511], ["Zr", 0.9734, 0.9692, 0.9374], ["O", 0.0073, 0.8993, 0.6757], ["O", 0.6512, 0.9363, 0.5785], ["Zr", 0.5527, 0.9801, 0.6505], ["Zr", 0.2941, 0.7229, 0.5938], ["O", 0.2152, 0.7828, 0.6609], ["Zr", 0.998, 0.1443, 0.5589], ["O", 0.3057, 0.528, 0.9483], ["Zr", 0.5434, 0.9171, 0.7618], ["O", 0.8812, 0.3732, 0.9863], ["O", 0.5768, 0.4948, 0.5066], ["Zr", 0.7248, 0.9317, 0.8594], ["O", 0.809, 0.9918, 0.9627], ["O", 0.3788, 0.3536, 0.4831], ["O", 0.0993, 0.607, 0.481], ["O", 0.7405, 0.6746, 0.5215], ["Zr", 0.2126, 0.5481, 0.8795], ["O", 0.4202, 0.6458, 0.8721], ["O", 0.1659, 0.7051, 0.8487], ["Zr", 0.6197, 0.7567, 0.5739], ["Zr", 0.372, 0.1401, 0.7264], ["O", 0.9425, 0.2439, 0.8256], ["Zr", 0.242, 0.8304, 0.8097], ["O", 0.1629, 0.9959, 0.8215], ["O", 0.9998, 0.5955, 0.6546], ["O", 0.6908, 0.7954, 0.9088], ["O", 0.4998, 0.3183, 0.9536], ["O", 0.3904, 0.634, 0.6461], ["Zr", 0.7942, 0.1556, 0.7955], ["O", 0.0837, 0.1041, 0.6198], ["O", 0.2372, 0.7763, 0.5161], ["Zr", 0.8054, 0.6587, 0.8962], ["O", 0.6392, 0.5709, 0.871], ["Zr", 0.2635, 0.0616, 0.8813], ["O", 0.7173, 0.9854, 0.783], ["O", 0.871, 0.1315, 0.693], ["O", 0.1497, 0.2044, 0.8625], ["O", 0.9188, 0.8007, 0.7472], ["O", 0.1725, 0.9901, 0.9406], ["Zr", 0.753, 0.4686, 0.5329], ["Zr", 0.5688, 0.4062, 0.7417], ["O", 0.9286, 0.3634, 0.6468], ["O", 0.1835, 0.7665, 0.7466], ["O", 0.7084, 0.8971, 0.6834], ["O", 0.6803, 0.6405, 0.623], ["O", 0.3988, 0.7499, 0.7795], ["Zr", 0.0407, 0.7219, 0.701], ["O", 0.7161, 0.3129, 0.7801], ["Zr", 0.5716, 0.3191, 0.6322], ["O", 0.552, 0.0668, 0.7155], ["O", 0.4828, 0.2548, 0.7696], ["O", 0.2335, 0.1571, 0.5069], ["O", 0.5111, 0.6787, 0.955], ["O", 0.3389, 0.8926, 0.8691], ["Zr", 0.73, 0.4118, 0.8424], ["O", 0.6487, 0.7531, 0.76], ["O", 0.8678, 0.8496, 0.4815], ["O", 0.6253, 0.1402, 0.9807], ["Zr", 0.3687, 0.3254, 0.8201], ["O", 0.2007, 0.4546, 0.817], ["O", 0.4766, 0.8366, 0.7003], ["Zr", 0.8629, 0.9593, 0.7153], ["O", 0.813, 0.7706, 0.8358], ["O", 0.1698, 0.1024, 0.7073], ["Zr", 0.0506, 0.456, 0.5994], ["O", 0.4088, 0.1635, 0.8575], ["O", 0.9557, 0.7764, 0.947], ["Zr", 0.3421, 0.7001, 0.712], ["O", 0.0609, 0.991, 0.5163], ["O", 0.3862, 0.8675, 0.9709], ["O", 0.0687, 0.4574, 0.9027], ["O", 0.4501, 0.7294, 0.5611], ["O", 0.4531, 0.4786, 0.7958], ["O", 0.9103, 0.9817, 0.878], ["O", 0.2512, 0.2467, 0.7729], ["Zr", 0.9929, 0.297, 0.893], ["O", 0.6997, 0.4004, 0.595], ["O", 0.2516, 0.9194, 0.5884], ["O", 0.79, 0.6263, 0.7034]]}, "definitions": "The barrier for holes is the channel's valence edge less the insulator's, and that for electrons is the insulator's conduction edge less the channel's. By our own rule, the glass's valence edge passes over one filled level for every 20 anions, which in oxides usually puts it 0.2 to 0.7 eV under the highest, and with nitrogen can put it further. Its conduction edge passes over up to as many empty levels that are spread over fewer than ten atoms.", "run_times": ["r²SCAN and HSE06 on the channel's crystal in our DFT code (8 atoms): 26 s on 16 vCPUs (Intel Xeon).", "melt, quench and vibrations of the glass with PET-MAD, 6 runs (99 atoms): 888 to 1,535 s each on 4 vCPUs (AMD EPYC, Intel Xeon).", "r²SCAN relaxation of the glass in our DFT code, 6 runs (99 atoms): 70 to 394 s each on 16 vCPUs (AMD EPYC, Intel Xeon).", "levels of the glass in our DFT code, once with HSE06 and twice with dielectric-dependent PBE0, 6 runs (99 atoms): 195 to 486 s each on 16 vCPUs (AMD EPYC, Intel Xeon).", "melt and quench of the insulator on the channel with PET-MAD, 10 runs (215 atoms): 505 to 852 s each on 16 vCPUs (AMD EPYC, Intel Xeon).", "r²SCAN dynamics of the stack in our DFT code, 390 runs (215 atoms): 417 to 3,353 s each on 16 vCPUs (AMD EPYC, Intel Xeon).", "r²SCAN relaxation of the stack in our DFT code, 20 runs (215 atoms): 92 to 447 s each on 16 vCPUs (AMD EPYC, Intel Xeon)."]}